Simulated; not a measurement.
{"formula": "Fe3GeC", "space_group": "C2/c", "property": "orbital make-up of the electronic states", "method": {"name": "r²SCAN, with Löwdin's projections of the states", "program": "our DFT code", "known_error": "In our tests on 61 crystals, our DFT code and VASP agreed within 0.05 eV on a centre and 1 point on a share nine times in ten, but another choice of orbitals often changes a share by 10 to 60% of itself, and typically moves a centre by 0.1 eV, or by 0.3 for an early metal's d and 0.7 for a metal's p."}, "notes": ["Our DFT code projects the states on free atoms' orbitals, made orthogonal by Löwdin's method, and our own script averages over energy, so counts and shares are approximate.", "A shell's centre is the mean energy of the middle 80% of its filled states, over all its element's atoms, and its marks are the means around their 10% and 90% points. Its count includes its share of the bonds, so a formally empty shell has one too.", "Energies are from the Fermi level, and states are counted down to −12 eV, or −17 for Ge 4s, Ge 4p and C 2p. A shell may have gaps between its marks, so its centre is a mean and needn't be a level. Weight in a distant band can pull a mark far out, and the centre too.", "Densities of states are of both spins, and are converged to about 5%, except beside narrow peaks and in dips. Those at the Fermi level are averaged over about 0.1 eV, so beside a steep edge they take in its tail.", "The rest of the states lies in shells that aren't named, such as most elements' outer s, or in no orbital, as between the atoms. Most metals' empty p shells aren't projected on, so their neighbours' counts and shares take in part of that weight.", "The remaining notes are on the crystal's structure and ground state.", "r²SCAN puts the magnetic metals Cr, Fe and Co too low in energy beside many of their compounds, so one that has been made can seem unstable, most of all where that element is among its competing phases.", "A non-collinear magnetic order, of which none was calculated, may be lower.", "r²SCAN can give a metal moments that are too large, or that the real one lacks, and can choose the wrong order."], "caution": "The crystal's structure or ground state is in some doubt; see the notes after the results.", "structure": {"cell": {"a": 9.098, "b": 5.364, "c": 5.39, "beta": 121.73}, "sites": [["Fe", "4e", 0, 0.7099, 0.25], ["Fe", "8f", 0.233, 0.0462, 0.6959], ["Ge", "4e", 0, 0.2373, 0.25], ["C", "4c", 0.25, 0.25, 0]], "relaxed_in": "r²SCAN", "starting_structure": "a calculated one from the Alexandria database"}, "values": {"filled_shells": {"Fe 3d": {"electrons_per_atom": 6.7, "centre_eV": -2.99, "lower_mark_eV": -5.7, "upper_mark_eV": -0.9}, "Ge 4s": {"electrons_per_atom": 1.5, "centre_eV": -9.99, "lower_mark_eV": -10.8, "upper_mark_eV": -5.3}, "Ge 4p": {"electrons_per_atom": 3.1, "centre_eV": -4.42, "lower_mark_eV": -7.1, "upper_mark_eV": -1.7}, "C 2p": {"electrons_per_atom": 3.6, "centre_eV": -5.52, "lower_mark_eV": -7.5, "upper_mark_eV": -2.3}}, "states_at_the_fermi_level_per_eV_per_atom": 0.22, "mean_states_per_eV_per_atom_in_ranges_from_the_fermi_level": {"−1.5 to 0 eV": 0.66, "−0.3 to 0 eV": 0.44, "0 to 0.3 eV": 0.31, "0 to 1.5 eV": 0.83}, "shares_at_the_fermi_level_percent": {"Fe 3d": 83, "C 2p": 5, "Ge 4p": 4, "Ge 4s": 1, "the rest": 6}, "states_at_the_fermi_level_per_eV_per_atom_of_its_element": {"Fe 3d": 0.3, "Ge 4s": 0.013, "Ge 4p": 0.047, "C 2p": 0.056}}, "ground_state": {"method": "r²SCAN", "program": "our DFT code", "energy_above_hull_meV_per_atom": 206, "magnetic_order": "antiferromagnetic", "kind_of_order_is_decided_in_this_method": false}, "notes_on_the_results": {"notes": ["Within 1.5 eV of the Fermi level the density of states, per eV and atom and averaged over about 0.1 eV, is highest (1.29) at +0.90 eV. Within 1.5 eV of the Fermi level it is lowest (0.19) at +0.05 eV.", "The remaining notes are on the crystal's structure and ground state.", "The crystal's relaxation began in space group I4/mcm with 10 atoms in the primitive cell, and didn't keep that symmetry.", "The magnetic order is undecided, since the lowest states are too close to rank with confidence."]}, "run_times": {"this_property": ["Our DFT code, r²SCAN single point with density of states (10 atoms, 8×8×8 k-mesh, 3,150-point k-mesh for the density of states, spin-polarised): 3.2 min on 16 vCPUs (AMD EPYC)."]}}